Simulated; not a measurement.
{"step": "AlH2(N(CH3)3)* → AlH2* + N(CH3)3*", "face": "Mo(110)", "about": "Part of a network of reactions for the thermal atomic layer deposition of Mo on itself. The slab was cut from the crystal at rev-vdW-DF2's lattice (a = 3.149 Å), and is 6.7 Å thick, with its lowest 50% of atoms held. In rev-vdW-DF2's tests of this slab with Cl, CO and an adatom, a finer k-mesh than the energies' moved an energy of adsorption by up to 0.03 eV (1.5%), a wider cell (where the site was the same) by 0.02 eV (0.8%), and more held layers by 0.02 eV (0.9%), where the percentages are of those energies' mean size. ", "method": "Plane-wave PAW DFT in our DFT code. rev-vdW-DF2 made the structures and vibrations, from starts that learned potentials proposed, and r²SCAN+rVV10, optB88-vdW and RPBE are single points on those structures. optB88-vdW is close kin to rev-vdW-DF2, so their agreement shows little, and RPBE has no dispersion, so it binds large fragments too weakly. A star marks what is adsorbed. Each fragment is alone in its cell on a clean face, where a film that grows is crowded and rough. Energies are electronic, with no zero-point energy unless they say so. The slab is Mo64, with its lowest 32 atoms held, in a cell of 1.12 nm² by 25 Å, with a dipole correction. Its k-mesh is 2×2 shifted for structures and 3×3 for energies, which are extrapolated from a Gaussian smearing of 0.2 eV. Each energy had a search for lower electronic states. rev-vdW-DF2's also tested for a magnet, and the other methods have spin only where it found one. Reactants and products are each at their lowest found, and apart, from runs that aren't among those timed here.", "search": "The learned potential PET-MAD began 36 scans and 80 guesses with the bonds half made, and refined the lowest.", "known_errors": ["Against 9 binding energies of H, O and small molecules on Ru, Rh and Ir, derived from measurements, the mean absolute error was 0.33 eV (29% of the mean size) in rev-vdW-DF2, 0.49 (43%) in r²SCAN+rVV10, 0.33 (29%) in optB88-vdW and 0.29 (25%) in RPBE. In rev-vdW-DF2, all of them were too strong. RPBE's error is mostly that of NH₃ and two alkanes, which it binds too weakly or not at all. In rev-vdW-DF2, 7 differences between them of over 0.2 eV (0.61 on average) were 25% off, and 100% had the right sign. So rev-vdW-DF2 missed our pass mark (0.2 eV and 25%, with differences under 50% off and 85% right in sign). Trends between faces are barely tested. No measured case had a halogen, a precursor or a large ligand, or was on Mo or a compound.", "In all 26 whole reactions that were checked against tabulated enthalpies (of metal halides, carbonyls and RuO₄), all four methods put the way from the gaseous precursor to the film too far uphill, by a mean 1.6 to 1.9 eV a molecule (47% to 57% of the mean size). Their spread doesn't show this error, and how it's shared among the steps is unknown.", "A random 162 steps were searched again on PET-MAD alone, about three times as hard and from another seed. In rev-vdW-DF2 its top was over 0.1 eV lower (about 14% of a typical barrier) in 24, and that much higher in 11. Only 10 of the lower ones were converged saddles that lead to the products, and those were at most 0.5 eV lower.", "As a test of the program alone, VASP made r²SCAN+rVV10 single points on the same structures for 1099 steps of smaller fragments without spin. Its barriers differed from our DFT code's by a mean 0.004 eV (0.6% of their mean size), and by at most 0.03."], "outcome": "Its barrier is unknown, which doesn't show that the step is slow. The search with the potential found no path from these reactants to these products.", "reaction_energy_eV": {"rev-vdW-DF2": 0.47, "r²SCAN+rVV10": 0.54, "optB88-vdW": 0.42, "RPBE": 0.77, "range": "0.35 eV, 64% of their mean size (0.12 eV without RPBE)", "signs": "agree"}, "run_times": ["a search for a fragment's poses with the learned potential PET-MAD (80 atoms): 489 s on 16 vCPUs (AMD EPYC).", "a search for a step's saddles with the learned potential PET-MAD (80 atoms): 2,541 s on 16 vCPUs (AMD EPYC)."]}